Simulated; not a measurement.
{"formula": "Ag3PS4", "space_group": "P-43n", "property": "large polarons", "method": {"name": "r²SCAN, by Fröhlich's model and Feynman's solution of it, from the band masses, the Born charges and the vibrations at Γ", "program": "dft", "known_error": "In our tests on six simple semiconductors and halides, the electrons' coupling lay within 20% of the value that follows from measurements in five (listed by Devreese, arXiv:cond-mat/0004497) and was half of it in CuCl (whose measured phonon we took from memory), and holes, edges of d or f bands and compounds of Pb, Bi or Po weren't tested."}, "notes": ["Masses are in electron masses, at the polar phonons' energy from each band edge, and α is the Fröhlich coupling. The model leaves out short-range forces, which can trap a carrier whatever its α.", "The remaining notes are on the crystal's structure and ground state.", "r²SCAN puts Cu's and Ag's filled d levels too high, so such a compound's gap is typically 0.6 to 1.1 eV too narrow, and can close."], "caution": "Some of these results are doubtful; see the notes after them.", "structure": {"cell": {"a": 6.926}, "sites": [["Ag", "6c", 0.25, 0.5, 0], ["P", "2a", 0, 0, 0], ["S", "8e", 0.1718, 0.1718, 0.1718]], "relaxed_in": "r²SCAN", "starting_structure": "a calculated one from the Open Quantum Materials Database"}, "values": {"electron_frohlich_coupling": null, "electron_polaron_binding_meV": null, "electron_polaron_mass_m_e": null, "hole_frohlich_coupling": null, "hole_polaron_binding_meV": null, "hole_polaron_mass_m_e": null, "mean_longitudinal_polar_phonon_meV": null}, "ground_state": {"method": "r²SCAN", "program": "dft", "energy_above_hull_meV_per_atom": 27, "magnetic_order": "none"}, "notes_on_the_results": {"notes": ["A polar vibration is so soft that the coupling depends on small errors in the forces. The lowest polar one lies at 35 cm⁻¹, and its kinetic energy is 91% Ag. Adding (2.5 meV)² to the square of each vibration's energy changes the coupling by more than our limit of 8%.", "ε∞ is 6.69 and ε₀ is 13.3, and 1/ε∞ − 1/ε₀, as a mean over directions, is 0.0743. The longitudinal polar modes that screen most lie between 5 and 65 meV. One mean stands for them only roughly. Of all this, only ε∞ counts as a value.", "Electrons, at Γ: the conductivity mass is 0.23, and α uses ⟨√m⟩² = 0.23. Summed over the polar modes, α is 1.12, and with a mean phonon of 17 meV the length √(ħ/2mω) is 31.0 Å. The polaron is bound by 19.2 meV, and its mass is 0.29. None of these numbers for the electrons counts as a value, since they rest on that soft vibration.", "Holes, at M: the conductivity mass is 0.88, and α uses ⟨√m⟩² = 0.93. Summed over the polar modes, α is 2.24, and with a mean phonon of 17 meV the length √(ħ/2mω) is 15.6 Å. The polaron is bound by 38.9 meV, and its mass is 1.4. None of these numbers for the holes counts as a value, since they rest on that soft vibration, and since in r²SCAN another valley at Γ, or a flat stretch of the band, lies within 0.05 eV of their edge, and the model leaves that out.", "The lowest vibration at Γ, at 9i cm⁻¹, is too near zero to tell whether the crystal would distort.", "With so narrow a calculated gap, ε∞ and a light band's mass can be far off, and the polarons' values with them.", "The remaining notes are on the crystal's structure and ground state.", "The crystal lies 27 meV per atom above another structure of this formula, a measured one (COD 1510028) in space group Pmn2_1."]}, "run_times": {"this_property": ["r²SCAN DFPT Γ-point phonons, permittivity and Born charges with their ground state (16 atoms, 5×5×5 k-mesh, further k-points of its own for the field's response): 79 s on 16 vCPUs (AMD EPYC).", "r²SCAN single point with band energies, 2 runs (16 atoms, 32 k-points, bands at 49 k-points): 13 to 14 s each on 16 vCPUs (AMD EPYC).", "r²SCAN single point with band energies, 2 runs (16 atoms, 32 k-points, bands at 2 k-points): 8 to 11 s each on 4 vCPUs (AMD EPYC).", "Together these used 30 vCPU-minutes."]}}